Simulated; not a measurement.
{"material": "amorphous SiO₂/largely crystalline HfO₂ with an oxide layer of 50% Nb and 50% Sn", "family": "dipole layers between amorphous silica and largely crystalline hafnia", "design": {"dopant": "Sn", "codopant": "Nb", "share": 50}, "added_cations_1e14_per_cm2": {"Nb": 3.63, "Sn": 3.63}, "method": "Learned potentials made this structure. NEP89 quenched the two films, and PET-MAD relaxed them, and then, with every mass set to 25 u, melted the middle of the stack at 5000 K, held it at 3200 K for 4.5 ps, cooled it to 1400 K in 9 ps and then to 100 K, and relaxed it. r²SCAN at 500 eV (PAW, Γ point, dipole correction) then relaxed it for up to 12 steps, towards 0.12 eV/Å. Atoms tagged 0 stayed where the potentials put them, and those tagged 2 moved as one body. The undoped stacks' and crystalline oxides' values were calculated beforehand in the DFT code, with the same PAW files. A threshold shift is the vacuum step of a blank, which is the same stack with a layer of HfO₂, less this stack's.", "check_against_measurements": "This method missed its check: for six elements, differences between mean shifts were 0.32 V off, where 0.25 was allowed and predicting no change gives 0.44. That supports a large change's direction, and not its size. The other quantities are unchecked. No measured shift was compared for Nb. No measured shift was compared for Sn.", "limits": "There is no silicon channel, gate metal or fixed charge, and the layer was put at the interface by hand. The potentials have no explicit long-range electrostatics. PET-MAD's energies favour large dipoles more than r²SCAN's do, so it probably exaggerates differences between layers. The slab's free faces can set its gap. The melt's height is fixed by an assumed volume for each oxide, which the added thickness mostly repeats.", "note": "This is one small glass. Its step scatters from glass to glass by 0.6 to 1.2 V, depending on the layer, so only the mean of many is a prediction. A state's shares are as the DFT code divides it among the atoms, and another division would give other shares.", "zero_of_the_shifts": "The blank only adds HfO₂ to HfO₂, which should shift nothing, yet its vacuum step lies 0.26 ± 0.05 V from that of the stack with no layer, for an unknown cause. So the zero of these shifts is unsure by about that much, and those from the blank were mostly more negative than the measured ones. This layer's mean shift is negative from the blank and positive from the stack with no layer, so the calculation doesn't show which way it moves a threshold.", "threshold_shift_of_all_cells_V": {"mean": -0.095, "standard_error": 0.073, "cells": 119, "mean_from_the_stack_with_no_layer": 0.182}, "r2SCAN": {"vacuum_step_hafnia_less_silica_eV": -1.727, "slab_gap_eV": 3.018, "highest_filled_state_shares": {"O": 0.94, "Si": 0.0, "Hf": 0.06, "Nb": 0.0, "Sn": 0.0}, "lowest_empty_state_shares": {"O": 0.34, "Si": 0.01, "Hf": 0.04, "Nb": 0.58, "Sn": 0.03}, "threshold_shift_V": 0.375, "largest_force_left_eV_per_angstrom": 0.078, "dopants": {"Nb": {"effective_coordination_number": 4.81, "oxygen_bond_angstrom": 1.945, "share_of_its_oxygens_on_Si": 0.3, "share_of_its_oxygens_on_Hf": 0.55}, "Sn": {"effective_coordination_number": 4.75, "oxygen_bond_angstrom": 2.015, "share_of_its_oxygens_on_Si": 0.32, "share_of_its_oxygens_on_Hf": 0.53}}, "Si_O_Si_bridges": 42, "oxygens_on_one_Si": 12, "O_O_bonds": 0}, "structure_from_the_learned_potentials": {"cell_angstrom": [10.5, 10.5, 29.0], "elements": "O O O O Si O O Si O Si O Si O O O O O Si Si O O Si Si Si O Si O O O Si O O O Si Si O O O Si O Si O O Si O Si O O Si O O O O O Si O O O O O O Si O Si Si O O O Si O O Si O O Hf O O O O O Hf O Hf Hf O O O Hf Hf O Hf Hf O O Hf Hf O O O O O O O O O Hf O O Hf Hf O O O O O O O Hf O O O Hf Hf Hf O Hf Hf O O O Hf O O O Hf O O O Hf O Hf O Hf O O Nb O O O O O Sn Sn Sn O O O Nb O Nb O O O Nb Sn O O O O O", "tags": "11101010110011101010101001111111010100000111000000000001100111001111000111221212221211212222211111112212122121221211212111211122221221122111212211111111111111111111111111", "positions_angstrom": [[3.253, 5.397, 11.324], [8.028, 8.009, 9.738], [4.069, 10.423, 16.632], [5.884, 2.443, 5.283], [0.553, 3.089, 10.861], [0.564, 1.267, 5.198], [9.647, 2.873, 11.651], [8.22, 1.629, 8.083], [9.017, 5.864, 8.681], [4.183, 5.157, 10.045], [4.979, 0.571, 7.048], [3.121, 4.092, 7.465], [5.221, 7.167, 12.344], [0.773, 6.97, 9.408], [4.497, 7.764, 16.353], [8.508, 2.124, 5.043], [10.076, 8.563, 11.58], [9.2, 8.319, 5.66], [1.468, 8.303, 8.823], [8.0, 7.351, 5.054], [5.617, 1.09, 9.53], [5.835, 0.018, 8.301], [8.755, 7.706, 11.231], [1.862, 1.843, 8.56], [3.276, 1.653, 5.414], [4.437, 7.765, 8.835], [9.341, 0.352, 11.089], [3.187, 4.969, 8.794], [5.286, 2.654, 14.166], [4.51, 3.81, 15.027], [8.287, 2.148, 9.578], [0.748, 9.6, 9.521], [7.012, 6.582, 7.331], [10.178, 5.844, 9.812], [3.934, 6.487, 5.952], [3.018, 8.34, 9.362], [9.583, 1.3, 7.28], [5.411, 6.386, 5.258], [4.66, 1.943, 6.232], [0.157, 7.94, 5.011], [6.974, 6.236, 5.73], [1.383, 10.493, 11.984], [3.193, 1.86, 9.446], [8.599, 1.776, 11.107], [1.915, 0.639, 7.468], [9.534, 1.0, 5.676], [1.792, 3.168, 7.597], [2.84, 7.321, 5.093], [8.152, 7.243, 8.291], [7.395, 0.229, 7.895], [2.162, 9.77, 5.207], [4.149, 7.168, 7.394], [7.429, 4.682, 5.411], [3.195, 5.057, 6.178], [1.643, 8.293, 5.59], [7.229, 1.838, 11.98], [5.036, 6.52, 9.71], [9.048, 9.944, 5.409], [7.467, 2.858, 7.325], [9.351, 6.203, 11.179], [5.02, 3.741, 10.156], [6.173, 8.392, 12.73], [4.41, 3.12, 7.322], [1.981, 0.748, 5.823], [4.59, 2.162, 10.168], [0.68, 1.947, 9.663], [5.494, 9.001, 8.714], [1.764, 2.944, 11.9], [7.337, 3.072, 5.717], [9.196, 7.953, 7.263], [1.437, 8.235, 7.187], [0.199, 9.949, 11.035], [4.061, 5.345, 20.132], [2.539, 7.572, 18.261], [2.248, 0.487, 23.561], [0.495, 6.886, 23.986], [5.94, 8.637, 14.346], [2.251, 9.734, 21.977], [7.382, 0.148, 19.84], [5.749, 9.741, 21.974], [9.247, 0.488, 23.559], [5.748, 7.214, 22.174], [9.337, 1.09, 19.9], [5.748, 0.491, 23.558], [0.484, 7.09, 20.415], [7.702, 7.93, 12.431], [5.748, 1.964, 22.168], [3.92, 3.855, 18.639], [7.499, 8.328, 22.457], [7.499, 4.445, 23.931], [5.748, 5.74, 23.562], [0.5, 3.073, 22.459], [3.999, 4.445, 23.934], [5.862, 2.801, 18.541], [7.716, 8.992, 18.704], [0.518, 3.358, 18.078], [9.116, 2.371, 18.285], [1.887, 9.94, 15.559], [6.88, 10.057, 17.134], [2.05, 10.198, 18.238], [0.498, 4.443, 23.931], [9.249, 7.209, 22.165], [7.256, 5.346, 19.901], [7.501, 6.888, 23.984], [9.458, 10.041, 18.389], [7.499, 3.078, 22.457], [2.248, 7.206, 22.171], [0.507, 0.153, 20.377], [3.997, 8.326, 22.461], [9.118, 6.315, 20.208], [7.498, 9.696, 23.932], [0.497, 9.693, 23.928], [8.896, 7.324, 18.497], [2.248, 1.956, 22.17], [4.248, 0.136, 19.573], [7.601, 2.626, 20.41], [3.996, 6.886, 23.989], [5.646, 6.575, 19.986], [9.249, 1.959, 22.17], [4.012, 0.129, 13.644], [2.037, 4.766, 18.716], [2.33, 6.488, 19.85], [3.998, 3.077, 22.459], [3.867, 9.014, 18.279], [6.947, 0.536, 14.46], [2.194, 0.985, 19.932], [2.248, 5.737, 23.563], [5.748, 4.492, 21.976], [3.997, 1.636, 23.985], [3.999, 9.695, 23.934], [3.671, 9.11, 14.945], [7.497, 1.638, 23.983], [9.246, 9.737, 21.974], [2.522, 2.28, 18.258], [5.767, 1.424, 20.032], [9.249, 4.486, 21.973], [0.498, 1.635, 23.989], [5.231, 5.482, 18.025], [0.315, 9.59, 16.877], [3.979, 7.94, 20.323], [9.248, 5.739, 23.557], [7.512, 7.852, 20.452], [0.499, 8.323, 22.456], [2.25, 4.485, 21.978], [0.072, 4.526, 16.527], [5.914, 6.476, 16.585], [3.926, 3.266, 16.461], [0.123, 7.685, 16.534], [7.674, 5.151, 17.068], [5.501, 5.158, 15.31], [3.979, 2.615, 20.35], [2.55, 1.361, 12.789], [3.671, 6.167, 13.039], [7.705, 3.802, 18.65], [0.491, 4.49, 10.069], [5.996, 9.881, 12.105], [3.41, 4.537, 14.078], [7.448, 9.502, 15.515], [7.512, 7.554, 16.182], [5.856, 1.105, 13.067], [2.416, 1.941, 14.704], [9.665, 4.829, 18.951], [4.337, 1.744, 11.735], [2.557, 1.264, 16.434], [9.504, 6.117, 16.966], [2.844, 7.664, 13.921], [9.24, 9.785, 15.523], [5.858, 7.95, 18.464], [0.711, 1.462, 16.819], [0.566, 2.594, 20.125]]}, "structure_after_r2SCAN": {"cell_angstrom": [10.5, 10.5, 29.0], "elements": "O O O O Si O O Si O Si O Si O O O O O Si Si O O Si Si Si O Si O O O Si O O O Si Si O O O Si O Si O O Si O Si O O Si O O O O O Si O O O O O O Si O Si Si O O O Si O O Si O O Hf O O O O O Hf O Hf Hf O O O Hf Hf O Hf Hf O O Hf Hf O O O O O O O O O Hf O O Hf Hf O O O O O O O Hf O O O Hf Hf Hf O Hf Hf O O O Hf O O O Hf O O O Hf O Hf O Hf O O Nb O O O O O Sn Sn Sn O O O Nb O Nb O O O Nb Sn O O O O O", "tags": "11101010110011101010101001111111010100000111000000000001100111001111000111221212221211212222211111112212122121221211212111211122221221122111212211111111111111111111111111", "positions_angstrom": [[3.22, 5.368, 11.31], [8.035, 7.978, 9.758], [4.139, 10.233, 16.628], [5.884, 2.443, 5.283], [0.564, 3.02, 10.876], [0.564, 1.267, 5.198], [9.672, 2.768, 11.682], [8.22, 1.629, 8.083], [9.018, 5.851, 8.662], [4.185, 5.141, 10.047], [4.979, 0.571, 7.048], [3.121, 4.092, 7.465], [5.282, 6.957, 12.373], [0.796, 6.893, 9.386], [4.589, 7.582, 16.377], [8.508, 2.124, 5.043], [10.088, 8.495, 11.612], [9.2, 8.319, 5.66], [1.472, 8.246, 8.819], [8.0, 7.351, 5.054], [5.617, 1.077, 9.538], [5.835, 0.018, 8.301], [8.774, 7.64, 11.234], [1.862, 1.843, 8.56], [3.276, 1.653, 5.414], [4.439, 7.754, 8.837], [9.342, 0.265, 11.053], [3.193, 4.958, 8.798], [5.358, 2.468, 14.193], [4.566, 3.629, 15.021], [8.295, 2.127, 9.589], [0.731, 9.522, 9.521], [7.012, 6.582, 7.331], [10.182, 5.785, 9.788], [3.934, 6.487, 5.952], [3.015, 8.303, 9.376], [9.583, 1.3, 7.28], [5.411, 6.386, 5.258], [4.66, 1.943, 6.232], [0.157, 7.94, 5.011], [6.974, 6.236, 5.73], [1.389, 10.429, 11.978], [3.191, 1.872, 9.454], [8.618, 1.696, 11.1], [1.915, 0.639, 7.468], [9.534, 1.0, 5.676], [1.792, 3.168, 7.597], [2.84, 7.321, 5.093], [8.152, 7.243, 8.291], [7.395, 0.229, 7.895], [2.162, 9.77, 5.207], [4.149, 7.168, 7.394], [7.429, 4.682, 5.411], [3.195, 5.057, 6.178], [1.643, 8.293, 5.59], [7.256, 1.7, 11.992], [5.036, 6.508, 9.714], [9.048, 9.944, 5.409], [7.467, 2.858, 7.325], [9.365, 6.141, 11.161], [5.021, 3.723, 10.187], [6.191, 8.221, 12.737], [4.41, 3.12, 7.322], [1.981, 0.748, 5.823], [4.59, 2.144, 10.182], [0.685, 1.894, 9.668], [5.49, 8.998, 8.71], [1.786, 2.863, 11.908], [7.337, 3.072, 5.717], [9.196, 7.953, 7.263], [1.437, 8.235, 7.187], [0.204, 9.873, 11.032], [4.175, 5.005, 20.138], [2.638, 7.263, 18.258], [2.365, 0.058, 23.559], [0.612, 6.457, 23.983], [5.957, 8.45, 14.358], [2.368, 9.305, 21.975], [7.486, -0.181, 19.856], [5.866, 9.312, 21.972], [9.364, 0.06, 23.557], [5.865, 6.785, 22.172], [9.451, 0.787, 19.882], [5.865, 0.062, 23.556], [0.601, 6.77, 20.406], [7.737, 7.819, 12.462], [5.865, 1.535, 22.166], [4.028, 3.555, 18.624], [7.616, 7.899, 22.455], [7.616, 4.017, 23.928], [5.865, 5.312, 23.56], [0.617, 2.645, 22.457], [4.116, 4.016, 23.932], [5.968, 2.523, 18.526], [7.839, 8.691, 18.722], [0.604, 3.105, 18.065], [9.201, 2.062, 18.247], [1.976, 9.741, 15.546], [6.991, 9.737, 17.127], [2.135, 9.863, 18.248], [0.615, 4.015, 23.928], [9.366, 6.78, 22.162], [7.355, 5.015, 19.902], [7.618, 6.459, 23.982], [9.568, 9.744, 18.391], [7.616, 2.649, 22.454], [2.365, 6.778, 22.169], [0.618, -0.144, 20.398], [4.114, 7.897, 22.459], [9.241, 5.981, 20.182], [7.616, 9.267, 23.93], [0.614, 9.264, 23.926], [9.031, 7.013, 18.48], [2.365, 1.528, 22.168], [4.383, -0.192, 19.543], [7.711, 2.283, 20.392], [4.113, 6.458, 23.987], [5.756, 6.246, 19.964], [9.366, 1.531, 22.168], [4.036, 0.003, 13.635], [2.137, 4.465, 18.71], [2.448, 6.172, 19.839], [4.115, 2.648, 22.457], [3.955, 8.714, 18.259], [6.996, 0.302, 14.444], [2.299, 0.677, 19.909], [2.365, 5.308, 23.561], [5.865, 4.063, 21.974], [4.114, 1.208, 23.983], [4.116, 9.266, 23.932], [3.784, 8.95, 14.932], [7.614, 1.209, 23.981], [9.363, 9.308, 21.972], [2.649, 1.983, 18.235], [5.877, 1.118, 20.008], [9.366, 4.057, 21.971], [0.615, 1.206, 23.986], [5.3, 5.219, 18.011], [0.435, 9.345, 16.877], [4.106, 7.596, 20.296], [9.365, 5.311, 23.555], [7.627, 7.508, 20.435], [0.616, 7.894, 22.454], [2.367, 4.057, 21.976], [0.111, 4.327, 16.567], [5.997, 6.263, 16.602], [3.988, 3.062, 16.445], [0.209, 7.455, 16.471], [7.739, 4.897, 17.085], [5.544, 4.973, 15.318], [4.089, 2.265, 20.339], [2.588, 1.272, 12.768], [3.694, 6.006, 13.056], [7.818, 3.499, 18.636], [0.466, 4.417, 10.079], [5.978, 9.706, 12.11], [3.478, 4.338, 14.043], [7.556, 9.275, 15.483], [7.653, 7.261, 16.092], [5.897, 0.934, 13.07], [2.414, 1.798, 14.688], [9.748, 4.455, 19.018], [4.365, 1.67, 11.745], [2.639, 1.055, 16.39], [9.516, 5.93, 16.843], [2.904, 7.497, 13.962], [9.337, 9.577, 15.53], [6.016, 7.618, 18.424], [0.803, 1.207, 16.845], [0.68, 2.259, 20.076]]}, "run_times": ["melt and quench of 2 cells with the learned potential PET-MAD, 64 runs (170 atoms): 2,131 to 8,545 s each on 4 vCPUs (AMD EPYC, Intel Xeon).", "r²SCAN relaxation, 128 runs (170 atoms): 104 to 881 s each on 16 vCPUs (AMD EPYC, Intel Xeon).", "HSE06 single point, 3 runs (170 atoms): 659 to 1,040 s each on 16 vCPUs (AMD EPYC, Intel Xeon)."]}